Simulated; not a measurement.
{"formula": "Y3CoSi2", "space_group": "Pnma", "property": "magnetic ground state among collinear orders", "method": {"name": "r²SCAN", "program": "dft", "known_error": "On metals of V to Ni other than oxides and halides in our tests, it told rightly whether a magnet has a net moment or is an antiferromagnet in 82 of 96, made strong magnets' net moments 14% too large on average, and gave moments to 13 of 22 that have no magnetic order. Its competing phases and elements may have used any of our builds. Put on one zero, their energies agreed within 0.13 meV per atom in nine of ten, but about one magnetic run in fifty ended in another state."}, "notes": ["The moments are spins alone, and a site's is that within a sphere whose radius is about 0.4 of its atom's shortest bond.", "A label such as Y1 counts that element's sites, in the structure's order.", "The polarisation is averaged over about 0.1 eV.", "Moments that are too large can reverse the polarisation's sign, as they do in iron.", "r²SCAN puts the magnetic metals Cr, Fe and Co too low in energy beside many of their compounds, so one that has been made can seem unstable, most of all where that element is among its competing phases.", "In our tests r²SCAN made most magnetic metals' net moments too large, a few by over half. A weak moment can be several times too large, and even a large one may not be real."], "caution": "Some of these results are doubtful; see the notes after them.", "values": {"magnetic_order": "ferrimagnetic", "kind_of_order_is_decided_in_this_method": true, "net_moment_μB_per_formula_unit": 0.1, "magnetisation_T": 0.009, "site_moments_μB": {"Y1": 0.1, "Y2": 0.13, "Y3": 0.17, "Co": -1.06, "Si2": -0.04}, "spin_polarisation_at_fermi_level_percent": 62, "list_of_orders": [{"order": "parallel spins on Co", "energy_meV_per_magnetic_atom": 0}, {"order": "spins opposed in none of the Co–Co pairs at 4.10 Å, none at 4.81 Å and all at 6.16 Å", "energy_meV_per_magnetic_atom": 21}, {"order": "spins opposed in none of the Co–Co pairs at 4.10 Å, none at 4.81 Å and half at 6.16 Å", "energy_meV_per_magnetic_atom": 24}, {"order": "spins opposed in none of the Co–Co pairs at 4.10 Å, all at 4.81 Å and half at 6.16 Å", "energy_meV_per_magnetic_atom": 45}, {"order": "spins opposed in all of the Co–Co pairs at 4.10 Å, half at 4.81 Å and all at 6.16 Å (0.8 μB on Co)", "energy_meV_per_magnetic_atom": 81}]}, "structure": {"cell": {"a": 11.327, "b": 4.104, "c": 11.295}, "sites": [["Y", "4c", 0.0611, 0.25, 0.1207], ["Y", "4c", 0.2131, 0.25, 0.8015], ["Y", "4c", 0.3842, 0.25, 0.0582], ["Co", "4c", 0.1292, 0.25, 0.3578], ["Si", "4c", 0.2985, 0.25, 0.4889], ["Si", "4c", 0.4703, 0.25, 0.8137]], "relaxed_in": "r²SCAN", "starting_structure": "a calculated one from the Alexandria database"}, "ground_state": {"method": "r²SCAN", "program": "dft", "energy_above_hull_meV_per_atom": 13}, "notes_on_the_results": {"notes": ["By their coarse meshes of k-points, the list's energies can be several meV off.", "The sites' moments are largely cancelled by an opposed spin that is spread over the other atoms and between them.", "This is the lowest state found from 11 collinear starts. The list's distances and energies, per Co, are from rougher runs with fewer k-points, on the structure relaxed from parallel spins. With the two compared states relaxed and with the full k-points, the best other state whose large spins aren't parallel lies 18.7 meV per Co higher. The list leaves out further states, from +47 up."]}}